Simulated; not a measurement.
{"title": "A matched pair for the selective deposition of HfO₂: Hf(NMe₂)₄, with aniline as the inhibitor, on oxidised Mo and on HfO₂", "precursor": "Hf(NMe₂)₄ [tetrakis(dimethylamido)hafnium]", "inhibitor": "aniline", "co-reactant": "H₂O [water]", "series": ["Selective deposition: Hf(NMe₂)₄ [tetrakis(dimethylamido)hafnium], after aniline, on two surfaces. The first is each member in turn, and the second is amorphous HfO₂ with 6.7 OH per nm²", "Selective deposition: Hf(NMe₂)₄ [tetrakis(dimethylamido)hafnium], after each inhibitor, on two surfaces. The first is amorphous MoO₃ with 4.1 OH per nm² (a model of molybdenum's native oxide), and the second is amorphous HfO₂ with 6.7 OH per nm²"], "method": "Plane-wave PAW DFT, on periodic slabs. Learned potentials quenched any glass and proposed the poses and paths, and r²SCAN+rVV10 refined the lowest, so it gives the structures, bond lengths and charges. The other functionals' energies are single points on those structures, with hybrids only where the slab has a gap. A lower pose or path may exist, and only a few sorts of first reaction were searched. On a layer those were up to three sorts at what is left of the surface, and one attack on the inhibitor.", "known_errors": "Such calculations failed our test of whether they predict a measured selectivity. A kinetic rule, which we fixed beforehand, turned their energies into a call of growth on one surface, on the other, or with no selectivity. It was right for 22 of 50 published cases (44%), where always saying “no selectivity” is right for 25. Of the 25 selective cases it got 6 and had 3 backwards, and it called 9 of the other 25 selective. Where all the functionals agreed it was right for 19 of 38. On 24 further cases it got 11, as does that same guess. This tests the slabs, the energies and that rule together, and says nothing of any one energy's accuracy. The simpler comparisons of rates that are given here weren't tested themselves, and neither they nor the methods' agreement should be read as a forecast of whether or where a film grows. Each surface is one small, ideal patch, which is taken to stay as it is. A rate is that of the most reactive site that was found, however scarce, so a face with few such sites can seem as reactive as one with many. Steps, grain boundaries, dirt, later reactions, the precursor's decomposition in the gas and the growth of nuclei are left out, so a ratio of first steps' rates isn't a film's selectivity. This method's transition states missed our check against measurements: r²SCAN+rVV10 put 18 of 19, mostly of small molecules on silicon and metals, lower against the gas than experiments do, and was off by 0.38 eV on average (76% of their mean size, or 3.7 decades in a rate at 250 °C), and rev-vdW-DF2 by 0.30 eV (59%). A second check judged r²SCAN+rVV10's mean errors by pass marks that we fixed beforehand. Its measurements are mostly of small molecules, and its desorptions mostly of weakly bound ones, near 200 K. The 55 free-energy barriers to desorption from metals were 22% off, mostly too high, which passes, but is no better than guessing one value for all (rev-vdW-DF2 was 30% off, mostly too low, and misses). Without Au and Ag r²SCAN+rVV10's error is 32%, which would miss. The 31 on bare oxides and graphite were 18% off, which passes (rev-vdW-DF2 was 29% off, and misses). The 20 prefactors of desorption were 1.5 decades off, mostly too high, which only just passes, but is no better than guessing one value for all. The 16 free-energy barriers to a first reaction on metals were 26% off, mostly too low, which misses (rev-vdW-DF2 was 26% off, mostly too low, and misses). The 14 free-energy barriers to a layer's decomposition on metals were 51% off, mostly too high, which misses, and is no better than guessing one value for all (rev-vdW-DF2 was 50% off, and misses). The worst was four times too high, in a perfect layer that left its fragments no free site, and 3 more layers gave no value. The 10 chances that a precursor reacts at a collision were 4.2 decades off, too high in 8, which misses, and is no better than guessing one value for all (rev-vdW-DF2 was 4.0 decades off, too high in 8, and misses). About half of those references are our estimates from the dose that saturates a face, whereas the calculation is for its best site. The 12 chances that H₂ or CH₄ reacts at a collision with a metal were 1.6 decades off, too high in 12, which passes (rev-vdW-DF2 was 1.0 decades off, too high in 10, and passes). The 43 full layers' densities were 27% off, which misses. On metals the outcome was right for 42 of 43 molecules that react on heating, and 18 of 27 that leave whole, which misses. Another 5 of its slowest cases hadn't ended. No rate was checked for a precursor of Mo, Ru or Hf, on a native oxide, or for any precursor on a layer.", "definitions": "Energies are electronic ones, in eV, with no zero-point term. A binding energy, a top and a reaction energy count from the surface and the molecule apart, and are negative where they lie lower. A reaction's top is its highest saddle, or what stands in for one, and its products may lie higher still. Its barrier is that top above the whole molecule's bound state, as it's given. No barrier was searched between that state and the gas or a path's start, so the desorption barrier is taken as the binding's size. A reaction's values are those of the site where its path was followed, and its product may lie lower at another. A table of the fastest reaction's rates takes each method's own fastest at each temperature. But on a layer each reaction's way in from the gas was followed too, and gives the top where it's the harder step. A layer's loss counts from the intact layer, with any co-reactant apart. It's that of one of the better-held molecules, so a weaker one may go sooner, and the last ones later. A method that has no value for it is given r²SCAN+rVV10's in the fates. Those and the uptakes are a freshly dosed layer's, before any co-reactant. A star marks what is bound to the surface, and ·H a molecule or ligand that has taken up a hydrogen.", "rates": {"about": "Rates are by transition-state theory, from each named method's energies on r²SCAN+rVV10's structures, with a value for each temperature. The spread is the range of the methods' logarithms. rev-vdW-DF2 and optB88-vdW are close kin, so their agreement shows little. Gases are ideal, with their translation, rigid rotation, symmetry number and spin. Calculated vibrations are r²SCAN+rVV10's harmonic ones, of the whole molecule and of the surface's light atoms that it engages. A small imaginary one counts as real, and any under 50 cm⁻¹ is raised to that. Estimated vibrations come from a rule of ours, which turns a gas's rigid motions into soft vibrations and is fitted to calculated ones, so their prefactors are only typical ones. On 919 calculated states, most of them outside that fit, it misses the free energy's thermal part by 12% on average (about 13-fold in a rate at 280 °C), and by far more with bulky ligands, so it's shifted to match a like calculated state where there is one. For a bulky precursor that is bonded or reacting on an insulator's layer, that shift instead comes from fits of ours to how tightly its structure is held, made on about 4,000 calculated states. With each face left out in turn, they miss those states' thermal part by 5% on average (about threefold in a rate at 250 °C). They're less sure in the most crowded states, and at a top that is no saddle. Every site is taken to cover 0.2 nm², to match the calculated one, to ignore its neighbours and to trap each molecule that strikes it while it's empty. Desorption follows from that by detailed balance. “At once” marks a constant over kT/h, about 10¹³ s⁻¹, where this theory fails and no spread is given. A reaction's rate is how fast an unreacted site is converted for good, if that were its only reaction. A product can fall back until its by-product leaves, or until a further step uses it up, which is assumed to take a second. Only the time that a site spends unreacted is counted, so a rate can exceed that step's. A reaction with no barrier, whose product lies below the bound molecule, is taken straight from the gas, with no wait as that molecule, so its rate is an upper limit. A layer's group that leaves as a molecule counts as lost only once it's in the gas. The rate includes the wait for a molecule, so it can't exceed the collisions, and methods that all reach that limit may still differ on the barrier. Tunnelling, other conformers and a weakly bound molecule's free gliding are left out, so the spread isn't the whole error. These are single steps on an ideal face, and not rates of growth.", "celsius": [150, 250, 350], "pressures_Pa": {"precursor": 10, "inhibitor": 100, "co-reactant": 100}}, "surfaces": {"oxidised Mo": {"is": "amorphous MoO₃ with 4.1 OH per nm² (a model of molybdenum's native oxide)", "note": "This is one patch of 1.5 nm² of one glass, whose sites differ from each other and from other patches'. It has a hollow about 5 Å deep. All of its Mo is Mo(VI), where a real native oxide has lower oxides and the metal beneath it, which can take or give electrons.", "slab's_band_edges_from_the_vacuum_eV": {"r²SCAN+rVV10": {"highest_filled": -8.36, "lowest_empty": -6.07}, "HSE06-D3(BJ)": {"highest_filled": -9.15, "lowest_empty": -5.84}}}, "HfO₂": {"is": "amorphous HfO₂ with 6.7 OH per nm²", "note": "This is one patch of 1.2 nm² of one glass, whose sites differ from each other and from other patches'.", "slab's_band_edges_from_the_vacuum_eV": {"r²SCAN+rVV10": {"highest_filled": -5.69}, "HSE06-D3(BJ)": {"highest_filled": -6.39, "lowest_empty": -1.07}}}}, "precursor_on_the_clean_surfaces": {"oxidised Mo": {"cell": "1.46 nm², 105 atoms before the gas, 1×1 k-points and 540 eV", "doubts": ["Some of these results are doubtful; see the notes after them."], "whole_molecule": {"held_by": "1 bond between its Hf and the face's O", "shortest_distances_Å": {"its Hf to the face's O": 2.19}, "its_most_stretched_bond": "Hf–N, by 6%", "bader_charge_of_the_bound_molecule_e": 0.98, "binding_energy_eV": {"rev-vdW-DF2": -1.82, "optB88-vdW": -2.25, "HSE06-D3(BJ)": -2.16}, "vibrations": "calculated", "desorption": {"log10_rate_constant_per_second": {"r²SCAN+rVV10": [0.5, 3.7], "rev-vdW-DF2": [0.3, 4.1, 6.7], "optB88-vdW": [-4.8, 0.0, 3.3], "HSE06-D3(BJ)": [-3.8, 0.8, 4.0]}}}, "fastest_reaction_by_r²SCAN+rVV10_at_250_C": {"equation": "O–H* + Hf(NMe₂)₄ → O–Hf(NMe₂)₃* + HNMe₂", "doubts": ["Some of these results are doubtful; see the notes after them."], "sort": "exchange of its NMe₂ with the face's O–H", "the_same_with_the_product_settled_to_a_lower_form_which_the_rates_do_not_use_eV": {"r²SCAN+rVV10": -2.25, "optB88-vdW": -2.04, "HSE06-D3(BJ)": -2.1}, "desorption_barrier_of_the_by_product_eV": {"r²SCAN+rVV10": 1.45, "rev-vdW-DF2": 1.23, "optB88-vdW": 1.42, "HSE06-D3(BJ)": 1.31, "spread": "0.22 eV (15%)"}, "vibrations": "calculated", "notes_on_the_results": {"doubts": ["No barrier was found on the path to its product, so its rate is an upper limit."]}}, "other_reactions": [{"equation": "Hf(NMe₂)₄ → Hf(NMe₂)₃* + NMe₂*", "doubts": ["Some of these results are doubtful; see the notes after them."], "r²SCAN+rVV10": {"reaction_energy_eV": -3.2}, "notes_on_the_results": {"doubts": ["Its top is a constrained structure, and no saddle.", "On its path the molecule comes near its periodic image, so the values include that contact."]}}], "notes_on_the_results": {"doubts": ["In r²SCAN+rVV10 both the bound molecule and the face have gained spin, so an electron has probably moved between them, and the binding includes that.", "D3's coefficients for Mo switch near these structures, by a step of about 0.17 eV for each such atom, so HSE06-D3(BJ)'s values are less sure."]}}, "HfO₂": {"cell": "1.19 nm², 105 atoms before the gas, 1×1 k-points and 540 eV", "doubts": ["Some of these results are doubtful; see the notes after them."], "whole_molecule": {"held_by": "1 bond between its Hf and the face's O, 1 bond between its N and the face's Hf and 1 hydrogen bond between its N and the face's H", "shortest_distances_Å": {"its Hf to the face's O": 2.13, "its N to the face's Hf": 2.33, "its N to the face's H": 1.88}, "its_most_stretched_bond": "Hf–N, by 11%", "bader_charge_of_the_bound_molecule_e": 0.07, "binding_energy_eV": {"r²SCAN+rVV10": -2.19, "rev-vdW-DF2": -1.83, "optB88-vdW": -2.14, "HSE06-D3(BJ)": -2.18, "ωB97M-V": -2.24, "spread": "0.41 eV (19%)"}, "vibrations": "calculated", "desorption": {"log10_rate_constant_per_second": {"r²SCAN+rVV10": [-2.5, 5.5], "rev-vdW-DF2": [5.7, 8.3], "optB88-vdW": [-1.9, 2.7, 5.9], "HSE06-D3(BJ)": [-2.4, 2.3, 5.5], "ωB97M-V": [-3.2, 5.0]}}}, "fastest_reaction_by_r²SCAN+rVV10_at_250_C": {"equation": "O–H* + Hf(NMe₂)₄ → O–Hf(NMe₂)₃* + HNMe₂", "doubts": ["Some of these results are doubtful; see the notes after them."], "sort": "exchange of its NMe₂ with the face's O–H", "lengths_at_its_top_Å": {"O–H, parting": 1.1, "Hf–O, forming": 2.56}, "desorption_barrier_of_the_by_product_eV": {"r²SCAN+rVV10": 1.08, "rev-vdW-DF2": 0.94, "optB88-vdW": 1.08, "HSE06-D3(BJ)": 0.92, "ωB97M-V": 1.17, "spread": "0.25 eV (23%)"}, "vibrations": "calculated and estimated", "notes_on_the_results": {"doubts": ["Another proposed path, which might be lower, came to nothing in DFT."]}}, "other_reactions": [{"equation": "Hf(NMe₂)₄ → HfC₈H₂₄N₄(H)*, with what it took from the face in brackets", "no_result": "DFT followed it, but its top, its product or its rate was unsound, so its values are left out. As calculated it wasn't clearly faster than those that are given, though it might be."}, {"equation": "Hf(NMe₂)₄ → Hf(NMe₂)₃* + NMe₂*", "no_result": "DFT followed it, but its top, its product or its rate was unsound, so its values are left out. As calculated it wasn't clearly faster than those that are given, though it might be."}], "notes_on_the_results": {"doubts": ["The face has rearranged under the bound molecule, in that 1 of its Hf–O bonds parted. The binding includes that, and no barrier to it was searched for."]}}}, "inhibitor_on_the_clean_surfaces": {"oxidised Mo": {"cell": "1.46 nm², 105 atoms before the gas, 1×1 k-points and 540 eV", "doubts": ["Some of these results are doubtful; see the notes after them."], "whole_molecule": {"held_by": "its charge, as an ion, with 3 hydrogen bonds between its H and the face's O", "shortest_distances_Å": {"its H to the face's O": 1.95}, "bader_charge_of_the_bound_molecule_e": 0.94, "binding_energy_eV": {"r²SCAN+rVV10": -1.13, "rev-vdW-DF2": -0.85, "optB88-vdW": -1.13, "HSE06-D3(BJ)": -1.36, "spread": "0.51 eV (45%)"}, "vibrations": "calculated", "desorption": {"log10_prefactor_per_second_at_250_C": 16.6, "log10_rate_constant_per_second": {"r²SCAN+rVV10": [6.7, 8.3], "rev-vdW-DF2": [7.7, 9.4, 10.5], "optB88-vdW": [4.4, 6.7, 8.3], "HSE06-D3(BJ)": [1.6, 4.5, 6.4]}}}, "fastest_reaction_by_r²SCAN+rVV10_at_250_C": {"equation": "aniline → C₆H₇N(H)*, with what it took from the face in brackets", "doubts": ["Some of these results are doubtful; see the notes after them."], "sort": "a reaction in which the face's O–H bond parts", "bader_charge_of_the_gas's_atoms_at_its_end_e": 0.34, "reaction_energy_eV": {"r²SCAN+rVV10": -1.18, "rev-vdW-DF2": -1.12, "optB88-vdW": -1.27, "HSE06-D3(BJ)": -1.12, "ωB97M-V": -0.95, "spread": "0.32 eV (27%)"}, "vibrations": "calculated", "notes_on_the_results": {"doubts": ["No barrier was found on the path to its product. By r²SCAN+rVV10 at 250 °C its product mostly falls back, so its rate rests on the assumed further step, and would be higher if that is quicker."]}}, "other_reactions": [{"equation": "aniline → NHPh* + H*, by N–H scission", "doubts": ["Some of these results are doubtful; see the notes after them."], "r²SCAN+rVV10": {"reaction_energy_eV": -0.55}, "notes_on_the_results": {"doubts": ["At 250 °C its product mostly falls back.", "The total spin changes on its way, and that crossing wasn't calculated."]}}, {"equation": "OH* + aniline → NHPh* + H₂O", "r²SCAN+rVV10": {"reaction_energy_with_the_by_product_in_the_gas_eV": -0.11}}], "notes_on_the_results": {"doubts": ["In r²SCAN+rVV10 both the bound molecule and the face have gained spin, so an electron has probably moved between them, and the binding includes that.", "The bound molecule is an ion, with a Bader charge of +0.9 e and no bond to the face.", "D3's coefficients for Mo switch near these structures, by a step of about 0.18 eV for each such atom, so HSE06-D3(BJ)'s values are less sure."]}}, "HfO₂": {"cell": "1.19 nm², 105 atoms before the gas, 1×1 k-points and 540 eV", "whole_molecule": {"held_by": "1 bond between its N and the face's Hf and 1 hydrogen bond between its H and the face's O", "shortest_distances_Å": {"its N to the face's Hf": 2.45, "its H to the face's O": 1.93}, "bader_charge_of_the_bound_molecule_e": 0.05, "binding_energy_eV": {"rev-vdW-DF2": -1.18, "optB88-vdW": -1.42, "HSE06-D3(BJ)": -1.54}, "vibrations": "calculated", "desorption": {"log10_prefactor_per_second_at_250_C": 18.3, "log10_rate_constant_per_second": {"r²SCAN+rVV10": [3.1, 6.0, 8.0], "rev-vdW-DF2": [5.7, 8.1, 9.7], "optB88-vdW": [2.8, 5.8, 7.8], "HSE06-D3(BJ)": [4.7, 6.9], "ωB97M-V": [1.9, 5.1, 7.2]}}}, "fastest_reaction_by_r²SCAN+rVV10_at_250_C": {"equation": "OH* + aniline → NHPh* + H₂O", "sort": "condensation of its N–H with the face's O–H group", "lengths_at_its_top_Å": {"N–H, parting": 1.44, "H–O, forming": 1.11, "Hf–N, forming": 2.28}, "reaction_energy_with_the_by_product_in_the_gas_eV": {"r²SCAN+rVV10": 0.28, "rev-vdW-DF2": 0.39, "optB88-vdW": 0.29, "HSE06-D3(BJ)": 0.1, "ωB97M-V": 0.25, "spread": "0.29 eV (104%)"}, "desorption_barrier_of_the_by_product_eV": {"r²SCAN+rVV10": 0.63, "rev-vdW-DF2": 0.58, "optB88-vdW": 0.65, "HSE06-D3(BJ)": 0.58, "ωB97M-V": 0.6, "spread": "0.07 eV (11%)"}, "vibrations": "calculated", "log10_prefactor_per_second_at_250_C": 13.2}, "other_reactions": [{"equation": "aniline → aniline*, which only swaps a proton with the face", "doubts": ["Some of these results are doubtful; see the notes after them."], "r²SCAN+rVV10": {"reaction_energy_eV": -1.37}, "notes_on_the_results": {"doubts": ["At 250 °C its product mostly falls back.", "Its saddle is very loose, or another motion's.", "Bonds other than its own changed too, and the energies include that.", "Its product is the whole molecule again, so its energy is no scission's, and its rate is only that of the swap."]}}]}}, "inhibitor_layers": {"oxidised Mo": {"form": "a layer of C₆H₆N from aniline, held by N–Mo bonds, in place of some of the face's OH (aniline + OH* → C₆H₆N* + H₂O)", "doubts": ["Some of these results are doubtful; see the notes after them."], "molecules_in_the_cell": 4, "molecules_per_nm2": 2.7, "height_Å": 3.8, "bonds_to_the_face": {"N–Mo": {"for_each_molecule": 1.2, "mean_Å": 2.06}}, "hydrogen_bonds": {"its N–H to the face's O": {"for_each_molecule": 0.5, "mean_Å": 2.07}}, "share_of_the_face_hidden_from_above": 0.7, "widest_opening_from_above_Å": 3.8, "widest_opening_with_one_missing_Å": 5.6, "face's_protons_left_in_the_cell": {"O–H": 2}, "energy_of_adding_the_first_eV": {"r²SCAN+rVV10": -0.11, "rev-vdW-DF2": -0.1, "optB88-vdW": -0.19, "HSE06-D3(BJ)": -0.26, "spread": "0.16 eV (145%)"}, "loss_by_heat": {"equation": "C₆H₆N* + H* → aniline", "doubts": ["The step C₆H₆N* + H* → aniline uses up a cell's 2 remaining acidic H, so by itself it can take at most 2 of its 4 molecules, and only thins the layer.", "Some of these results are doubtful; see the notes after them."], "reaction_energy_with_the_by_product_in_the_gas_eV": {"r²SCAN+rVV10": 0.67, "rev-vdW-DF2": 0.75, "optB88-vdW": 0.93, "HSE06-D3(BJ)": 0.5, "spread": "0.43 eV (64%)"}, "vibrations": "calculated and estimated", "log10_rate_per_molecule_per_second": {"r²SCAN+rVV10": [5.3, 6.9, 8.0], "rev-vdW-DF2": [6.4, 7.8, 8.7], "optB88-vdW": [5.7, 7.2, 8.2], "HSE06-D3(BJ)": [2.5, 4.6, 6.0], "spread": [3.9, 3.2, 2.7]}, "notes_on_the_results": {"doubts": ["A constrained structure stands in for its transition state, so its rate is rough.", "D3's coefficients for Mo switch near these structures, by a step of about 0.18 eV for each such atom, so HSE06-D3(BJ)'s values are less sure."]}}, "loss_by_H₂O": {"equation": "C₆H₆N* + H₂O → aniline + OH*", "doubts": ["An estimate of a top's vibrations is raised by 0.18 eV at 500 K, which is the median excess of the calculated ones in like losses.", "Some of these results are doubtful; see the notes after them."], "reaction_energy_with_the_by_product_in_the_gas_eV": {"r²SCAN+rVV10": 0.12, "rev-vdW-DF2": 0.16, "optB88-vdW": 0.35, "HSE06-D3(BJ)": 0.27, "spread": "0.23 eV (192%)"}, "vibrations": "calculated and estimated", "log10_rate_per_molecule_per_second": {"r²SCAN+rVV10": [0.0, 0.4, 0.8], "rev-vdW-DF2": [-0.4, 0.1, 0.5], "optB88-vdW": [-0.4, 0.1, 0.5], "HSE06-D3(BJ)": [-4.9, -3.5, -2.6], "spread": [4.9, 3.9, 3.4]}, "notes_on_the_results": {"doubts": ["A constrained structure stands in for its transition state, so its rate is rough.", "D3's coefficients for Mo switch near these structures, by a step of about 0.18 eV for each such atom, so HSE06-D3(BJ)'s values are less sure."]}}, "notes_on_the_results": {"doubts": ["By r²SCAN+rVV10 this form wouldn't be taken up in 100 s at 100 Pa and then stay for a second, between 100 and 300 °C, so the layer may not form.", "D3's coefficients for Mo switch near these structures, by a step of about 0.18 eV for each such atom, so HSE06-D3(BJ)'s values are less sure."]}}, "HfO₂": {"form": "a layer of C₆H₆N from aniline, held by N–Hf bonds, in place of some of the face's OH (aniline + OH* → C₆H₆N* + H₂O)", "molecules_in_the_cell": 5, "molecules_per_nm2": 4.2, "height_Å": 4.2, "bonds_to_the_face": {"N–Hf": {"for_each_molecule": 1.6, "mean_Å": 2.26}}, "share_of_the_face_hidden_from_above": 0.95, "widest_opening_from_above_Å": 1.2, "widest_opening_with_one_missing_Å": 2.3, "face's_protons_left_in_the_cell": {"O–H": 3}, "energy_of_adding_the_first_eV": {"r²SCAN+rVV10": 0.23, "rev-vdW-DF2": 0.34, "optB88-vdW": 0.24, "HSE06-D3(BJ)": 0.04, "ωB97M-V": 0.19, "spread": "0.30 eV (130%)"}, "loss_by_heat": {"equation": "C₆H₆N* + H* → aniline", "doubts": ["Some of these results are doubtful; see the notes after them."], "reaction_energy_with_the_by_product_in_the_gas_eV": {"r²SCAN+rVV10": 1.11, "rev-vdW-DF2": 0.84, "optB88-vdW": 1.06, "HSE06-D3(BJ)": 1.26, "ωB97M-V": 1.13, "spread": "0.42 eV (38%)"}, "vibrations": "calculated and estimated", "log10_rate_per_molecule_per_second": {"r²SCAN+rVV10": [4.8, 6.9], "rev-vdW-DF2": [6.7, 8.0], "optB88-vdW": [0.9, 4.2, 6.4], "HSE06-D3(BJ)": [0.2, 3.6, 5.9], "ωB97M-V": [0.3, 3.7, 6.0]}, "notes_on_the_results": {"doubts": ["A stretch of its way has no located saddle, and a higher one may lie there.", "Its top has no imaginary vibration among the atoms that were moved, so it's very flat, or needs more of the face to move.", "The layer is crowded, in that its weakest molecule gains 0.5 eV less than a lone one in r²SCAN+rVV10. Any one molecule's loss can relieve that, so a fast loss may only thin the layer."]}}, "loss_by_H₂O": {"equation": "C₆H₆N* + H₂O → aniline + OH*", "doubts": ["Some of these results are doubtful; see the notes after them."], "reaction_energy_with_the_by_product_in_the_gas_eV": {"r²SCAN+rVV10": -0.2, "rev-vdW-DF2": -0.23, "optB88-vdW": -0.03, "HSE06-D3(BJ)": 0.04, "ωB97M-V": -0.04, "spread": "0.27 eV (135%)"}, "vibrations": "calculated", "log10_rate_per_molecule_per_second": {"r²SCAN+rVV10": [4.2, 4.4, 4.0], "rev-vdW-DF2": [3.8, 3.4, 3.1], "optB88-vdW": [4.4, 4.0, 3.7], "HSE06-D3(BJ)": [3.1, 2.9, 2.7], "ωB97M-V": [3.3, 3.4, 3.1]}, "notes_on_the_results": {"doubts": ["A stretch of its way has no located saddle, and a higher one may lie there.", "One of its bonds parts where no saddle was located, so its saddle is that of another stage.", "The layer is crowded, in that its weakest molecule gains 0.5 eV less than a lone one in r²SCAN+rVV10. Any one molecule's loss can relieve that, so a fast loss may only thin the layer."]}}, "notes_on_the_results": {"doubts": ["At 200 °C, with the inhibitor at 100 Pa and what it gives off at 0.1 Pa, this layer's free energy is about 1.2 eV a cell above that of the clean face, by r²SCAN+rVV10 and a lone molecule's thermal terms. So it would fill only with more of the inhibitor, or less of that gas."]}}}, "precursor_on_a_full_layer": {"oxidised Mo": {"note": "These take the layer as given, though r²SCAN+rVV10 doesn't show it to stay at 150 or 250 or 350 °C.", "cell": "1.46 nm², with 149 atoms in the slab and its layer, 1×1 k-points and a cutoff of 540 eV", "doubts": ["Some of these results are doubtful; see the notes after them."], "whole_molecule": {"held_by": "bonding of its Hf to the face's O", "shortest_distances_Å": {"its Hf to the face's O": 2.17}, "bader_charge_of_the_bound_molecule_e": 0.87, "binding_energy_eV": {"r²SCAN+rVV10": -1.92, "optB88-vdW": -2.03, "HSE06-D3(BJ)": -1.97}, "vibrations": "estimated", "desorption": {"log10_prefactor_per_second_at_250_C": 21.5, "log10_rate_constant_per_second": {"r²SCAN+rVV10": [-0.3, 3.9, 6.7], "rev-vdW-DF2": [4.7, 8.0, 10.1], "optB88-vdW": [2.9, 5.9], "HSE06-D3(BJ)": [-0.8, 3.5, 6.4]}}}, "notes_on_the_results": {"doubts": ["D3's coefficients for Mo switch near these structures, by a step of about 0.18 eV for each such atom, so HSE06-D3(BJ)'s values are less sure."]}}}, "precursor_on_a_layer_with_one_molecule_missing": {"oxidised Mo": {"note": "These take the layer as given, though r²SCAN+rVV10 doesn't show it to stay at 150 or 250 or 350 °C.", "cell": "1.46 nm², with 138 atoms in the slab and its layer, 1×1 k-points and a cutoff of 540 eV", "doubts": ["Some of these results are doubtful; see the notes after them."], "whole_molecule": {"held_by": "bonding of its Hf to the face's O", "shortest_distances_Å": {"its Hf to the face's O": 2.16}, "height_of_its_Hf_above_the_undisturbed_layer's_highest_heavy_atom_Å": -1.0, "bader_charge_of_the_bound_molecule_e": 0.89, "binding_energy_eV": {"r²SCAN+rVV10": -1.86, "rev-vdW-DF2": -1.47, "optB88-vdW": -1.94, "HSE06-D3(BJ)": -1.92, "spread": "0.47 eV (25%)"}, "vibrations": "estimated", "desorption": {"log10_prefactor_per_second_at_250_C": 21.2, "log10_rate_constant_per_second": {"r²SCAN+rVV10": [0.2, 7.0], "rev-vdW-DF2": [4.8, 8.0, 10.1], "optB88-vdW": [-0.7, 3.5, 6.3], "HSE06-D3(BJ)": [-0.5, 3.7, 6.5]}}}, "other_reactions": [{"equation": "Hf(NMe₂)₄ → Hf(NMe₂)₃* + NMe₂*", "doubts": ["Some of these results are doubtful; see the notes after them."], "notes_on_the_results": {"doubts": ["No path was found.", "The potential's only paths drew an inhibitor or the face's own atom out through the layer, bonded two inhibitors, or moved a ligand within the precursor."]}}], "notes_on_the_results": {"doubts": ["D3's coefficients for Mo switch near these structures, by a step of about 0.18 eV for each such atom, so HSE06-D3(BJ)'s values are less sure."]}}}, "comparison": {"about": "These are calculated steps on ideal slabs, and no forecast of whether or where a film grows, even where the methods agree. A rule that we built on such steps called 22 of 50 published cases of selective deposition rightly (44%), where always saying “no selectivity” gets 25. What follows comes from the same states as the rates above. The precursor's uptake is how often an empty site gains it for at least a second. Where the bound molecule stays that long, every collision is assumed to count, less any that a calculated saddle before that state turns back. Otherwise it's the collisions times the chance of its likeliest reaction that leaves its central atom there. It has a range where a product can fall back or carry that atom off, or where the whole molecule, if it ignored its neighbours, would fill most sites but leaves within a second, as the further step that uses that state up takes a second or no time. Where r²SCAN+rVV10 has a by-product leave within that second, its calculated exit is the further step, and gives no range. By our own criterion the inhibitor stays where a lone molecule takes the layer's form within 100 s at 100 Pa, and then can't return to the gas within a second. A form that loses an H to a metal, or an acidic one to a bare metallic nitride's N or a metal's adsorbed O (whose hop to the metal is assumed), stays instead unless it's over 0.2 eV uphill in free energy, with that H adsorbed or gone as H₂ at 0.1 Pa, and always where we lack the H's energy. The layer is then taken to be complete, unless heat removes one of its molecules, or takes one over the top of a scission on a metal (other than a β hydrogen's), within a second, which may only thin it, and the precursor then has no rate. Nor has it where a form that wouldn't last crosses such a top, or loses one of two fragments other than H, sooner than it returns to the gas. Otherwise, where no form stays the surface is taken to be clean, though a few molecules may still break there, and where only another form does, whose layer wasn't calculated, the precursor has no rate. A layer is full by our own cut-off on what a further molecule gains, and a missing molecule's site is as it was before the inhibitor came. Further bonds, cross-links and reactions of a molecule's leftover ligands are left out, and only a few sorts of loss were searched. A form that has given off a by-product is assumed not to return, though on a hydroxylated oxide it might, by taking a neighbouring OH's proton.", "the_inhibitor's_fate": {"oxidised Mo": {"r²SCAN+rVV10": ["reacts too slowly to stay", "reacts too slowly to stay", "reacts too slowly to stay"], "rev-vdW-DF2": ["reacts too slowly to stay", "reacts too slowly to stay", "reacts too slowly to stay"], "optB88-vdW": ["reacts too slowly to stay", "reacts too slowly to stay", "is thinned by heat"], "HSE06-D3(BJ)": ["reacts too slowly to stay", "reacts too slowly to stay", "reacts too slowly to stay"]}, "HfO₂": {"r²SCAN+rVV10": ["thins or decomposes", "thins or decomposes", "thins or decomposes"], "rev-vdW-DF2": ["thins or decomposes", "thins or decomposes", "thins or decomposes"], "optB88-vdW": ["thins or decomposes", "thins or decomposes", "thins or decomposes"], "HSE06-D3(BJ)": ["thins or decomposes", "thins or decomposes", "thins or decomposes"], "ωB97M-V": ["reacts too slowly to stay", "thins or decomposes", "thins or decomposes"]}}, "log10_of_the_precursor's_uptake_on_oxidised Mo_over_that_on_HfO₂": {"without the inhibitor": {"r²SCAN+rVV10": [0.0, 0.0, 0.0], "rev-vdW-DF2": [0.0, 0.0, 0.2], "optB88-vdW": [0.0, 0.0, 0.0], "HSE06-D3(BJ)": [0.0, 0.0, 0.0], "spread": [0.0, 0.0, 0.2]}}, "at_250_C": {"the inhibitor": "By r²SCAN+rVV10, on oxidised Mo the inhibitor reacts too slowly to stay, and on HfO₂ it thins or decomposes. On oxidised Mo the inhibitor would react in about 10^3.0 s, so a longer dose or a slightly lower barrier would leave some of it. On HfO₂ heat removes a better-held molecule of the layer in very roughly 10^-5 s (C₆H₆N* + H* → aniline, +1.1 eV). What that leaves can differ from the calculated gap. On HfO₂ H₂O removes a better-held molecule of the layer in very roughly 10^-4 s (C₆H₆N* + H₂O → aniline + OH*, -0.2 eV). What that leaves can differ from the calculated gap.", "without the inhibitor": "By r²SCAN+rVV10, on oxidised Mo the precursor is taken up by reacting (O–H* + Hf(NMe₂)₄ → O–Hf(NMe₂)₃* + HNMe₂), at about 10^4 s⁻¹. On oxidised Mo DFT didn't search for a barrier on the way to that path's start, so the rate may be too high. On HfO₂ the precursor is taken up by reacting (O–H* + Hf(NMe₂)₄ → O–Hf(NMe₂)₃* + HNMe₂), at about 10^4 s⁻¹. Its calculated uptake is within tenfold on the two by all 4 methods. It's over 1 s⁻¹ on both by all 4 methods."}}, "run_times": {"about": "Measured hours of all the calculations that this pair draws on, most of which other records share. A card is a GPU.", "programs": ["dft", "dft", "PET-MAD-S 1.6.0", "simple-dftd3 1.7"], "r²SCAN+rVV10": {"core_hours": 2139.71}, "rev-vdW-DF2": {"core_hours": 76.1}, "optB88-vdW": {"core_hours": 69.06}, "HSE06-D3(BJ)": {"core_hours": 131.83, "card_hours": 0.47}, "ωB97M-V": {"core_hours": 110.32, "card_hours": 0.69}, "searches, and other runs": {"core_hours": 773.03, "card_hours": 0.58}}}